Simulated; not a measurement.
{"formula": "CaNi2Ga3", "space_group": "Cmcm", "property": "relaxed structure and formation energy", "method": {"name": "r²SCAN", "program": "dft", "known_error": "On alloys and other crystals with few anions or none in our tests, it missed measured formation enthalpies by 0.05 eV per atom and volumes by 1.5% on average. Its competing phases and elements may have used one too. Put on one zero, their energies agreed within 0.13 meV per atom in nine of ten, but about one magnetic run in fifty ended in another state."}, "notes": ["A learned potential took the relaxation's first steps, and DFT finished it. No distortion of lower symmetry was looked for, except any that an order of spins or orbitals brings, so the crystal may be unstable against one.", "The hull is built from a list of measured and predicted phases of these elements, in the same method. Most of those were relaxed by a learned potential and then loosely by DFT, which in a few left the potential's cell as it was.", "In our tests the cohesive energies of 22 transition metals missed by 0.4 eV per atom on average, and a compound carries its elements' errors in proportion.", "The states at the Fermi level are averaged over about 0.1 eV.", "A label such as Ga1 counts that element's sites, in the structure's order.", "The formation energy is relative to fcc Ca, ferromagnetic fcc Ni and α-Ga.", "Our list of phases has no other structure of this formula, so none was compared."], "structure": {"cell": {"a": 9.785, "b": 7.78, "c": 5.091}, "sites": [["Ca", "4c", 0, 0.1585, 0.25], ["Ni", "8e", 0.2921, 0, 0], ["Ga", "4c", 0, 0.5557, 0.25], ["Ga", "8g", 0.1903, 0.7785, 0.25]], "relaxed_in": "r²SCAN", "before_relaxation": {"source": "a calculated one from the Materials Project", "space_group": "Cmcm", "cell": {"a": 9.786, "b": 7.771, "c": 5.097}, "sites": [["Ca", "4c", 0, 0.1574, 0.25], ["Ni", "8e", 0.2923, 0, 0], ["Ga", "4c", 0, 0.5556, 0.25], ["Ga", "8g", 0.1903, 0.7783, 0.25]]}}, "values": {"formation_energy_eV_per_atom": -0.514, "energy_above_hull_meV_per_atom": 0, "cohesive_energy_eV_per_atom": 3.83, "band_gap_eV": 0.0, "states_at_fermi_level_per_eV_per_atom": 0.48, "unenhanced_sommerfeld_coefficient_mJ_per_K2_per_mol_of_atoms": 1.14, "density_g_per_cm3": 6.28, "volume_Å3_per_atom": 16.15, "magnetic_order": "none", "dimensions_of_bonding": 3, "is_polar": false, "nearest_neighbours_Å": {"Ni–Ga": 2.36, "Ca–Ga": 3.09}, "neighbours": {"Ca": "11 Ga at 3.09 to 3.49 Å, 4 Ni at 3.36 Å and 2 Ca at 3.54 Å", "Ni": "6 Ga (2 at 2.36, 2 at 2.44 and 2 at 2.52 Å), 2 Ni at 2.55 Å and 2 Ca at 3.36 Å", "Ga1": "4 Ni at 2.44 Å, 4 Ga (2 at 2.54 and 2 at 2.69 Å) and 3 Ca (1 at 3.09 and 2 at 3.38 Å)", "Ga2": "4 Ni (2 at 2.36 and 2 at 2.52 Å), 3 Ga (1 at 2.54 and 2 at 2.84 Å) and 4 Ca (1 at 3.17, 2 at 3.19 and 1 at 3.49 Å)"}, "lowest_mixture_of_other_formulas": [{"formula": "CaNi3Ga2", "space_group": "P6/mmm", "share_of_atoms": 0.444, "formation_energy_eV_per_atom": -0.461, "structure_is_from": "OQMD"}, {"formula": "CaGa2", "space_group": "P6_3/mmc", "share_of_atoms": 0.278, "formation_energy_eV_per_atom": -0.601, "structure_is_from": "the Materials Project"}, {"formula": "Ni2Ga3", "space_group": "P-3m1", "share_of_atoms": 0.278, "formation_energy_eV_per_atom": -0.426, "structure_is_from": "the Materials Project"}], "energy_above_that_mixture_meV_per_atom": -24}, "notes_on_the_results": {"notes": ["The relaxed crystal is itself among the listed phases, one from the Materials Project, and the Materials Project or the COD lists a sample in its space group.", "No lower state came from starting with parallel or opposed spins."]}, "run_times": {"relaxation_and_ground_state": ["r²SCAN single point, 8 runs (12 atoms): from 12 s (180 k-points, light settings) to 63 s (180 k-points, spin-polarised, light settings) on 4 vCPUs, summing to 4.0 min.", "r²SCAN single point, 4 runs: from 9 s (12 atoms, 480 k-points) to 27 s (24 atoms, 96 k-points, spin-polarised, light settings) on 16 vCPUs (AMD EPYC), summing to 61 s.", "r²SCAN relaxation (12 atoms, 192 k-points, 6 steps): 17 s on 16 vCPUs (AMD EPYC).", "r²SCAN single point with band energies (12 atoms, 240 k-points, bands at 222 k-points): 11 s on 16 vCPUs (AMD EPYC).", "Together these used 40 vCPU-minutes."]}}